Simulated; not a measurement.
{"material": "amorphous In₅₆Zn₄₄ oxide", "nominal_atomic_percent": {"In": 24.56, "O": 56.14, "Zn": 19.3}, "how_its_cells_were_made": "The learned potential PET-MAD-S 1.6 cooled 6 melts of about 98 atoms (starting temperature 3000 to 3500 K) at 68 to 200 K/ps, with its pressure corrected to DFT's, to 45% of their starting temperature, and then to 300 K in a few ps. VASP, in r²SCAN+rVV10 without spin, then relaxed each glass's atoms and volume at 0 K. Springs kept the hot anions from pairing. So fast a quench leaves more disorder than a real glass has, and the composition may really crystallise or unmix.", "cell": "Number 4 of 6. One cell's values scatter about the glass's.", "atoms_in_the_cell": {"In": 24, "O": 55, "Zn": 19}, "structure": {"method": "A learned potential's quench, last relaxed in r²SCAN+rVV10 by our DFT code.", "cubic_cell_side_angstrom": 10.836, "positions_angstrom": {"In": [[9.04, 9.61, 7.31], [8.02, 0.77, 4.89], [2.98, 5.7, 8.23], [10.27, 5.43, 2.93], [8.97, 4.81, 10.64], [9.11, 2.01, 8.0], [5.65, 3.97, 7.78], [7.68, 9.33, 10.28], [2.07, 10.31, 1.68], [0.6, 10.53, 9.43], [5.46, 6.12, 5.26], [5.41, 8.59, 7.54], [4.95, 2.11, 4.81], [4.92, 9.34, 4.45], [10.45, 8.26, 1.8], [2.52, 1.79, 6.96], [0.39, 2.59, 0.4], [0.08, 7.46, 9.69], [7.32, 3.33, 2.92], [5.5, 6.24, 10.34], [8.18, 6.47, 7.95], [2.2, 5.58, 0.96], [6.57, 2.27, 10.54], [0.3, 10.45, 4.84]], "O": [[5.81, 0.21, 5.17], [3.62, 9.71, 0.27], [9.61, 9.14, 9.31], [6.14, 5.04, 3.58], [4.25, 5.09, 6.61], [7.3, 3.78, 0.88], [0.91, 4.36, 4.14], [6.96, 5.31, 6.68], [2.09, 1.58, 1.89], [6.47, 7.87, 0.43], [1.08, 8.46, 5.18], [1.49, 8.8, 8.41], [9.06, 9.75, 5.14], [4.45, 4.58, 9.41], [6.08, 9.29, 2.7], [9.71, 3.59, 6.73], [1.46, 5.77, 6.77], [7.88, 0.53, 7.05], [1.01, 8.98, 0.27], [9.32, 7.51, 6.54], [10.47, 0.4, 7.72], [4.5, 1.99, 10.56], [6.43, 7.96, 5.4], [6.98, 2.69, 5.05], [2.09, 0.15, 5.83], [5.3, 10.37, 8.54], [9.79, 6.69, 0.5], [7.34, 8.42, 8.29], [8.73, 9.37, 1.32], [10.16, 4.03, 1.42], [3.3, 9.13, 3.01], [3.01, 2.84, 4.97], [6.92, 0.31, 0.16], [2.04, 3.54, 7.96], [3.94, 8.55, 6.12], [4.67, 2.19, 7.02], [7.03, 2.57, 8.55], [1.77, 3.91, 10.66], [4.15, 6.58, 1.12], [9.0, 7.22, 3.19], [10.6, 0.69, 0.28], [8.09, 1.2, 2.78], [2.34, 0.95, 9.04], [1.98, 6.55, 9.93], [3.58, 6.26, 4.21], [3.22, 4.11, 2.15], [10.09, 1.38, 4.79], [4.36, 7.35, 8.88], [0.26, 10.08, 2.78], [1.09, 6.74, 2.42], [7.25, 5.47, 9.52], [9.9, 3.15, 9.57], [5.41, 1.93, 2.68], [8.94, 4.24, 3.98], [10.0, 5.81, 8.75]], "Zn": [[6.47, 0.27, 2.09], [2.56, 4.87, 5.31], [2.28, 7.64, 3.84], [9.5, 0.27, 1.83], [4.54, 5.39, 2.66], [0.24, 4.32, 8.03], [3.06, 2.97, 9.61], [3.9, 2.39, 1.52], [2.86, 8.36, 9.88], [8.12, 4.16, 5.71], [7.52, 8.01, 2.12], [6.04, 0.88, 7.43], [2.01, 2.97, 3.29], [0.31, 7.12, 6.3], [2.26, 9.24, 6.7], [4.69, 8.53, 1.45], [4.04, 0.23, 9.77], [8.34, 7.95, 4.85], [10.48, 3.18, 4.94]]}}, "density": {"method": "The volume that VASP's r²SCAN+rVV10 gave after the learned potential's quench.", "known_error": "It was 4% from the measured density (root mean square) in 45 oxide glasses and dense films.", "g_per_cm3": 6.37}, "thermal_conductivity": {"method": "Calculated by the harmonic theory of Allen and Feldman, in r²SCAN+rVV10 without spin, by our plane-wave PAW DFT code. That relaxed the cell's atoms again at its volume, to 0.003 eV/Å, and found its force constants by perturbation theory, at 500 eV and Γ. They were interpolated to 4×4×4 wavevectors, with the long-ranged forces of the Born charges. A mode's diffusivity sums its couplings to the others by the heat flux, and we gave that sum's delta function a Gaussian's standard deviation of 0.95 meV, which is four spacings of the lower half of the modes. The modes have Bose–Einstein statistics, and the structure is frozen at every temperature. Anharmonicity, the long free paths of sound waves, any electrons' heat and a film's interfaces are left out.", "known_error": "It usually reads low, and it failed its check on films. For about 55 bulk oxide glasses at room temperature, it gave a median 0.8 of the measured value, and 0.65 to 1.1 for eight in ten. About a quarter of those were measured as diffusivities, which we multiplied by our own heat capacities. For 19 oxide and nitride films the median was 0.8 too, but that range was 0.5 to 1.6, and it predicted the changes between one laboratory's films no better than assuming none. In–Zn and In–Ga–Zn oxides read 0.45 to 0.75, and no oxide of Hf or Zr could be checked. Other temperatures are nearly unchecked, and the cold values can be much lower still, as Si₃N₄'s was at 100 K.", "at_300_k_w_per_m_k": 0.778, "along_x_y_and_z_at_300_k_w_per_m_k": [0.776, 0.785, 0.773], "by_temperature_w_per_m_k": {"100 K": 0.461, "150 K": 0.592, "200 K": 0.679, "250 K": 0.738, "300 K": 0.778, "400 K": 0.826, "500 K": 0.851, "600 K": 0.866}}, "dielectric_response": {"method": "Perturbation theory in r²SCAN+rVV10 by our DFT code, on a shifted 2×2×2 mesh, with the ions' part from the harmonic modes at Γ. One soft mode can dominate that part in a cell.", "known_error": "These weren't themselves checked against measurements. In 356 oxide cells both constants were a median 2% above those of a method in VASP, whose static constant erred by about 25% against measured oxides. That one was 1.6 to 1.8 times too high for five of nine films with much La or Zr, and only 0.4 to 0.6 of the four highest measured constants, those of Nb₂O₅, SrTa₂O₆, LaLuO₃ and a bismuth borate.", "electronic_dielectric_constant": 4.53, "static_dielectric_constant": 17.6, "mean_born_charges_e": {"In": 3.19, "O": -2.12, "Zn": 2.12}}, "notes_on_the_results": {"remarks": ["1 of the 6 melts showed Bragg peaks at first, and ended amorphous only when cooled again, faster."]}, "run_times": ["r²SCAN+rVV10 relaxation, perturbation theory with a field and Allen–Feldman sums in our DFT code (98 atoms): 644 s on 16 vCPUs (AMD EPYC)."]}